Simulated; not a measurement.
{"formula": "Mg2Cd3Se5", "space_group": "I-4m2", "property": "surface energy and band edges", "of": {"face": "(1 0 1)", "terminations": ["Cd, with Se at 0.22 Å, Cd at 0.84 Å, Se at 1.06 Å and Cd at 1.68 Å beneath it as cut", "Se, with Mg at 0.20 Å, Se at 0.84 Å and Mg at 1.04 Å beneath it as cut"]}, "method": {"name": "r²SCAN+rVV10 on a slab", "program": "dft"}, "notes": ["The cut breaks 4.6 Cd–Se (2.64 Å) and 3.1 Mg–Se (2.57 Å) bonds per nm², for the two new faces together.", "The slab's two sides differ, so its energy and stress are their means, and any pair of numbers is in the order of the terminations.", "The slab is bare and stoichiometric. A learned potential (PET-OMat) chose its cut.", "The remaining notes are on the crystal's structure and ground state.", "The gap in r²SCAN+rVV10 is typically 20 to 30% too narrow, by our tests."], "caution": "Some of these results are doubtful; see the notes after them.", "values": {"mean_surface_energy_J_per_m2": null, "ionisation_energy_eV": null, "electron_affinity_eV": null}, "structure": {"cell": {"a": 4.272, "c": 30.034}, "sites": [["Mg", "4e", 0, 0, 0.4008], ["Cd", "2a", 0, 0, 0], ["Cd", "4e", 0, 0, 0.1984], ["Se", "2c", 0, 0.5, 0.25], ["Se", "4f", 0, 0.5, 0.0518], ["Se", "4f", 0, 0.5, 0.6466]], "relaxed_in": "r²SCAN+rVV10", "starting_structure": "a calculated one, made by putting other elements into a structure from the Materials Project or the Crystallography Open Database and relaxing it with the learned potential PET-OMat", "slab": {"atoms": 50, "thickness_A": 21.1, "surface_cell": {"a": 4.27, "b": 15.32, "gamma": 98.0}}}, "ground_state": {"method": "r²SCAN+rVV10", "program": "dft", "energy_above_hull_meV_per_atom": 12, "magnetic_order": "none"}, "notes_on_the_results": {"notes": ["As cut, the slab has an electric field inside, from a polar cut or from charge that passes between its sides, and it wasn't relaxed. Another termination of this face needn't have one. Such a field tilts a slab's levels, and makes its energy depend on its thickness. So its figures are unreliable, and none is given as a value."], "on_the_method": {"known_error": "None applies, since it gives no value."}}, "run_times": {"this_property": ["The learned potential PET-OMat, first guess at the structure, which DFT may not use (10 atoms): 10 s on 4 vCPUs (AMD EPYC).", "The learned potential PET-OMat, screening and relaxations of candidate slabs, 4 runs (at most 128 atoms): from 25 s (1 face) to 4.8 min (14 faces) on 16 vCPUs (Intel Xeon), summing to 6.7 min.", "r²SCAN+rVV10 relaxation in a fixed cell, 8 runs (cell with vacuum): from 19 s (20 atoms, 9 k-points, 5 steps) to 3.3 min (80 atoms, 4 k-points, 5 steps) on 16 vCPUs (AMD EPYC), summing to 8.9 min.", "r²SCAN+rVV10 single point, 15 runs: from 19 s (20 atoms, 16 k-points, cell with vacuum) to 4.5 min (50 atoms, 52 k-points, cell with vacuum) on 16 vCPUs, summing to 21 min.", "r²SCAN+rVV10 single point, 7 runs: from 10 s (10 atoms, 48 k-points) to 42 s (20 atoms, 16 k-points, cell with vacuum) on 4 vCPUs, summing to 2.7 min.", "r²SCAN+rVV10 single point with band energies, 4 runs (cell with vacuum): from 48 s (40 atoms, 16 k-points, bands at 16 k-points) to 3.6 min (80 atoms, 5 k-points, bands at 15 k-points) on 16 vCPUs (AMD EPYC), summing to 8.2 min.", "r²SCAN+rVV10 single point with band energies, 2 runs (10 atoms, bands at 1 k-point): 13 s (25 k-points) and 17 s (49 k-points) on 4 vCPUs (AMD EPYC).", "HSE06 single point (10 atoms, 49 k-points): 24 s on 16 vCPUs (AMD EPYC).", "HSE06 single point (50 atoms, 2 k-points, cell with vacuum): 48 min on 32 vCPUs (AMD EPYC).", "HSE06 single point, 3 runs (cell with vacuum): from 3.6 min (20 atoms, 4 k-points) to 57 min (50 atoms, 3 k-points) on 16 vCPUs (AMD EPYC), summing to 65 min.", "Together these used 55 vCPU-hours.", "These runs were for 6 cuts of its faces together."]}}